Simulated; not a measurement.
{"material": "amorphous C₆₁Si₃₉ at 2.772 g/cm³", "family": "covalent amorphous films", "design": {"base": "Si", "second": "C", "second_percent": 61, "third": null, "third_percent": 0, "fourth": null, "fourth_percent": 0, "packing": 103}, "nominal_atomic_percent": {"C": 61.0, "Si": 39.0}, "method": "One cell of this glass, which learned potentials quenched from the melt and DFT then relaxed. One cell's values scatter about the glass's. Springs hindered gas molecules from forming while it was hot, and where there is Si they also hinder any O from bonding to C or H. The density is an input. So fast a quench leaves far more dangling bonds than a real film has, and the composition may really crystallise or unmix. VASP then calculated the cells in r²SCAN+rVV10 at one k-point, without spin. A cell counts as relaxed if no force is over 0.15 eV/Å. A learned potential proposes how the ions follow a strain or a field, and directions in which it slides are pinned. That can leave one cell's modulus a fifth too high. The moduli are Voigt's averages, an upper bound. Neighbours are counted within 0.4 Å of the sum of their covalent radii but not across four-membered rings, and their means are over the atoms other than hydrogen. The mean bond length averages each kind of bond's median, and leaves out bonds to hydrogen. The formation energy is from the elements' crystals and molecules, whose runs had their own cutoff and k-meshes, with no correction. The electrons' responses are plain r²SCAN's. The spectrum is of independent electrons on a finer mesh, with the empty bands raised by HSE06's shift. The index is at 633 nm, from ε∞ in a finite field, with that spectrum's dispersion. A defect's absorption can pull a cell's index below √ε∞.", "check_against_measurements": {"summary": "Against measurements on deposited films, at their measured densities, this method's mean error, and its root-mean-square error in a change, were: Young's modulus 15% high and 31% (9 cases, and 4 with no value); index 31% high and 76% (10 cases, and 7 with no value); dielectric constant κ 4% low and 23% (13 cases, and 1 with no value). Over amorphous materials of all sorts, they were 1% high and 2% for 50 bond lengths, and 1% high and 13% for 53 coordination numbers. The index did no better than predicting no change. No formation energy or thermal conductivity was compared.", "properties": {"Young's modulus": {"bar": "missed, with an error in a change of 31%, against a bar of 22% and 143% for predicting no change", "least_change_taken_as_resolved": "37%"}, "dielectric constant κ": {"bar": "missed, with an error in a change of 23%, against a bar of 15% and 40% for predicting no change", "least_change_taken_as_resolved": "27%"}, "mean bond length": {"bar": "missed, with an error in a change of 2.7% among films, against a bar of 2% and 22% for predicting no change", "least_change_taken_as_resolved": "4%"}, "mean coordination number": {"bar": "missed, with an error in a change of 13% (15% among films), against a bar of 10% and 69% for predicting no change", "least_change_taken_as_resolved": "17%"}}, "failed": {"refractive index": "an error in a change of 76%, against a bar of 3.5% and 18% for predicting no change"}}, "atoms_in_the_cell": {"C": 61, "Si": 39}, "density_g_per_cm3": 2.772, "youngs_modulus_gpa": 272.832, "mean_coordination": 3.82, "mean_bond_length_angstrom": 1.844, "formation_energy_ev_per_atom": 0.384, "pressure_gpa": -4.27, "bulk_modulus_gpa": 156.666, "shear_modulus_gpa": 112.763, "failures": [], "structure_from_the_learned_potential": {"cubic_cell_side_angstrom": 10.307, "positions_angstrom": {"C": [[4.382, 8.179, 4.246], [1.103, 2.208, 3.174], [2.15, 0.808, 9.449], [0.828, 8.713, 2.755], [8.88, 8.855, 9.157], [4.697, 5.823, 1.248], [9.805, 8.474, 0.082], [7.645, 1.272, 4.946], [4.523, 6.152, 10.191], [9.885, 5.199, 10.248], [3.98, 6.433, 6.653], [3.222, 5.676, 3.603], [2.65, 1.673, 8.294], [7.899, 3.617, 3.264], [6.517, 5.0, 7.45], [2.989, 0.347, 0.314], [3.341, 6.829, 9.764], [3.707, 6.149, 2.19], [2.509, 3.448, 10.069], [2.188, 6.731, 0.31], [9.76, 2.178, 7.057], [9.235, 6.601, 2.759], [6.97, 0.594, 7.738], [2.571, 3.52, 1.121], [1.996, 0.509, 5.786], [1.189, 5.169, 7.785], [6.136, 9.766, 0.174], [0.544, 7.001, 5.224], [4.864, 0.337, 5.711], [4.102, 3.863, 8.076], [9.718, 6.297, 5.752], [1.539, 7.74, 5.949], [7.525, 8.409, 4.83], [1.812, 5.662, 2.871], [1.418, 7.779, 7.527], [6.13, 1.848, 7.842], [6.513, 6.015, 4.451], [8.771, 4.526, 9.446], [8.174, 9.793, 2.254], [2.118, 3.726, 5.686], [9.405, 6.487, 7.247], [0.545, 6.584, 8.034], [2.097, 1.112, 2.926], [5.118, 0.548, 2.939], [8.473, 1.573, 10.102], [4.235, 9.308, 8.016], [5.971, 3.539, 0.01], [2.217, 0.171, 4.166], [9.526, 9.544, 6.623], [10.069, 0.382, 4.006], [3.439, 2.82, 8.983], [0.263, 9.956, 0.325], [8.269, 3.695, 1.934], [0.85, 9.703, 3.901], [2.441, 6.312, 1.636], [9.255, 3.514, 6.385], [3.704, 3.226, 2.089], [10.264, 1.783, 3.905], [0.755, 0.375, 9.382], [6.9, 8.131, 6.354], [5.186, 3.254, 4.93]], "Si": [[1.457, 2.063, 6.633], [5.289, 4.137, 1.657], [8.313, 10.045, 4.116], [0.426, 6.827, 9.888], [6.31, 9.601, 1.969], [5.182, 2.083, 9.396], [3.503, 0.433, 6.956], [0.445, 4.595, 6.124], [7.795, 3.313, 0.176], [8.783, 2.74, 4.606], [0.842, 4.038, 9.359], [3.299, 7.643, 8.031], [0.158, 9.364, 8.184], [5.411, 4.879, 9.042], [6.259, 4.304, 3.762], [8.481, 8.111, 7.423], [5.817, 9.593, 6.912], [1.65, 9.944, 1.55], [4.557, 10.069, 9.723], [8.475, 0.814, 6.621], [2.944, 4.863, 7.075], [9.523, 4.967, 1.752], [5.566, 3.337, 6.881], [8.284, 6.664, 4.411], [0.653, 6.965, 3.385], [9.342, 8.314, 1.924], [3.711, 1.392, 2.003], [7.57, 10.284, 9.43], [4.046, 9.883, 4.203], [3.293, 7.065, 5.049], [3.464, 3.818, 4.167], [9.2, 0.677, 1.22], [1.177, 3.906, 2.321], [0.77, 9.431, 5.672], [9.95, 2.054, 8.975], [5.785, 1.471, 4.605], [5.925, 6.376, 6.277], [8.381, 4.863, 7.679], [6.021, 7.787, 3.686]]}}, "structure_relaxed_by_dft": {"cubic_cell_side_angstrom": 10.307, "positions_angstrom": {"C": [[4.334, 8.144, 4.128], [1.005, 2.073, 2.961], [2.142, 0.808, 9.428], [0.812, 8.687, 2.778], [8.892, 8.893, 9.199], [4.721, 5.83, 1.251], [9.817, 8.51, 0.116], [7.633, 1.306, 4.958], [4.54, 6.156, 10.187], [9.934, 5.19, 10.275], [4.001, 6.408, 6.643], [3.224, 5.64, 3.614], [2.634, 1.663, 8.278], [7.85, 3.607, 3.273], [6.52, 4.979, 7.427], [3.029, 0.328, 0.26], [3.353, 6.832, 9.755], [3.728, 6.139, 2.196], [2.532, 3.448, 10.038], [2.201, 6.739, 0.312], [9.775, 2.192, 7.061], [9.222, 6.604, 2.749], [6.997, 0.598, 7.74], [2.586, 3.525, 1.089], [2.003, 0.48, 5.798], [1.207, 5.187, 7.777], [6.12, 9.954, 0.171], [0.529, 6.943, 5.25], [4.863, 0.321, 5.715], [4.117, 3.83, 8.062], [9.65, 6.383, 5.77], [1.561, 7.665, 5.941], [7.504, 8.412, 4.819], [1.822, 5.647, 2.865], [1.436, 7.767, 7.516], [6.144, 1.85, 7.861], [6.503, 5.994, 4.425], [8.722, 4.59, 9.478], [8.218, 9.874, 2.277], [2.122, 3.689, 5.688], [9.41, 6.496, 7.268], [0.542, 6.601, 8.031], [2.101, 1.031, 2.891], [5.128, 0.549, 2.963], [8.466, 1.645, 10.154], [4.257, 9.271, 7.994], [5.929, 3.565, 0.001], [2.205, 0.142, 4.188], [9.504, 9.528, 6.654], [10.062, 0.348, 4.102], [3.447, 2.791, 8.981], [0.283, 9.995, 0.378], [8.184, 3.815, 1.945], [0.855, 9.666, 3.934], [2.463, 6.299, 1.636], [9.259, 3.533, 6.361], [3.704, 3.195, 2.035], [10.209, 1.704, 3.83], [0.751, 0.421, 9.413], [6.889, 8.115, 6.336], [5.141, 3.241, 4.94]], "Si": [[1.444, 2.037, 6.647], [5.283, 4.129, 1.652], [8.306, 10.059, 4.161], [0.428, 6.842, 9.907], [6.344, 9.692, 1.984], [5.206, 2.164, 9.377], [3.511, 0.407, 6.958], [0.485, 4.577, 6.137], [7.731, 3.4, 0.177], [8.814, 2.757, 4.594], [0.882, 4.061, 9.372], [3.314, 7.606, 8.015], [0.135, 9.401, 8.219], [5.404, 4.892, 9.025], [6.202, 4.268, 3.763], [8.465, 8.11, 7.443], [5.842, 9.591, 6.899], [1.706, 9.888, 1.565], [4.539, 9.966, 9.689], [8.488, 0.825, 6.615], [2.958, 4.841, 7.07], [9.579, 4.951, 1.783], [5.567, 3.323, 6.863], [8.263, 6.675, 4.398], [0.649, 6.94, 3.396], [9.349, 8.352, 1.947], [3.724, 1.368, 2.019], [7.608, 0.04, 9.43], [4.042, 9.849, 4.218], [3.306, 7.031, 5.025], [3.421, 3.778, 4.169], [9.276, 0.793, 1.268], [1.195, 3.854, 2.305], [0.758, 9.384, 5.705], [9.916, 2.149, 8.991], [5.773, 1.474, 4.618], [5.931, 6.348, 6.256], [8.388, 4.866, 7.708], [6.007, 7.789, 3.65]]}}, "run_times": ["melt and quenches on learned NEPs in LAMMPS, and an anneal on PET-MAD-S 1.6, 6 runs (100 atoms): 4,578 to 7,301 s each on 4 vCPUs (AMD EPYC).", "r²SCAN+rVV10 relaxation in VASP, 6 runs (100 atoms): 265 to 920 s each on 16 vCPUs (AMD EPYC, Intel Xeon).", "r²SCAN response to a field in VASP, with no result, 3 runs: 33 to 75 s each on 16 vCPUs (AMD EPYC, Intel Xeon).", "r²SCAN+rVV10 elastic constants in VASP, 6 runs (100 atoms): 592 to 1,261 s each on 16 vCPUs (AMD EPYC).", "HSE06 levels in VASP, 4 runs (100 atoms): 84 to 386 s each on 16 vCPUs (AMD EPYC, Intel Xeon).", "r²SCAN optical spectrum in VASP, 4 runs (100 atoms): 282 to 481 s each on 16 vCPUs (AMD EPYC, Intel Xeon).", "r²SCAN response to a field in VASP (100 atoms): 1,684 s on 16 vCPUs (AMD EPYC).", "r²SCAN+rVV10 force constants in VASP (100 atoms): 857 s on 16 vCPUs (AMD EPYC)."]}